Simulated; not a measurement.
{"formula": "ZrTaO4", "space_group": "I4_1md", "property": "effective masses", "method": {"name": "r²SCAN without spin–orbit coupling or phonons, as the bare bands' conductivity masses, averaged over each edge's carriers at 300 K", "program": "The DFT code and BoltzTraP2 26.3.1", "known_error": "We have no test on magnets, whose masses depend strongly on the functional."}, "notes": ["A carrier's mass is the harmonic mean over directions.", "The distance to the next band is the least at one k-point, among the states within 0.1 eV of the edge.", "The masses are averaged over magnetic domains.", "The moments are held in their order, which a real crystal may have lost at 300 K. Another order, even of nearly the same energy, can halve or double a heavy mass.", "The remaining notes are on the crystal's structure and ground state.", "The ground state's two gaps alone don't show whether spin–orbit coupling has inverted the bands.", "r²SCAN can choose the wrong magnetic order, or give one to a crystal that really has none."], "caution": "Some of these results are doubtful; see the notes after them.", "values": {"electron_mass_mₑ": 1.7, "electron_masses_by_direction_mₑ": {"in the ab plane": 1.6, "along c": 2.0}, "electron_density_of_states_mass_mₑ": 4.8, "effective_density_of_conduction_states_at_300_K_per_cm3": 2.6e+20, "distance_to_the_next_conduction_band_of_its_spin_eV": 0.06, "hole_mass_mₑ": 2.0, "hole_masses_by_direction_mₑ": {"in the ab plane": 2.4, "along c": 1.6}, "hole_density_of_states_mass_mₑ": 4.4, "effective_density_of_valence_states_at_300_K_per_cm3": 2.3e+20, "distance_to_the_next_valence_band_of_its_spin_eV": 0.05}, "structure": {"cell": {"a": 6.875, "c": 6.262}, "sites": [["Zr", "4a", 0, 0, 0], ["Ta", "4a", 0, 0, 0.4962], ["O", "8b", 0, 0.292, 0.5167], ["O", "8b", 0, 0.3025, 0.991]], "relaxed_in": "r²SCAN", "starting_structure": "a calculated one from the Alexandria database"}, "ground_state": {"method": "r²SCAN", "program": "dft", "energy_above_hull_meV_per_atom": 114, "magnetic_order": "antiferromagnetic"}, "notes_on_the_results": {"notes": ["Spin–orbit coupling, which is left out, takes much of r²SCAN's gap, so the real masses may be far from these, and even several times lighter.", "The gap of these bands, 0.14 eV, is well under HSE06's, 0.82, but HSE06 can overstate the gaps of such compounds, so either may be the nearer.", "The real crystal may be a metal, without these band edges.", "The magnetic cell is twice as large as the crystal's primitive cell. That folds the bands, so the next band can be the same one, brought from another wavevector.", "The remaining notes are on the crystal's structure and ground state.", "In its magnetic order, a distortion strains the crystal by up to 0.3% and shifts atoms by up to 0.07 Å, which is averaged out in the structure that is given.", "In r²SCAN, a gap as narrow as this crystal's is often half the real one, or less."]}, "run_times": {"this_property": ["r²SCAN single point with band energies, 6 runs (24 atoms, 288 k-points, spin-polarised): from 36 s (bands at 2 k-points) to 2.9 min (bands at 320 k-points) on 16 vCPUs (AMD EPYC), summing to 11 min.", "BoltzTraP2, band interpolation and Boltzmann transport (24 atoms, 12 bands, 569 irreducible k-points): 9 s on 4 vCPUs (AMD EPYC).", "Together these used 3.0 vCPU-hours."]}}